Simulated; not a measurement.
{"formula": "MoSe2", "space_group": "P6_3/mmc", "property": "relaxed structure and ground state", "method": {"name": "BLYP", "program": "dft", "in_general": "The crystal is relaxed with density functional theory in a plane-wave PAW code, using BLYP, a GGA functional, with spin. DFT starts from a learned potential's guess (PET-MAD or PET-OMat) where that lies near the starting structure, and from the starting structure too where the guess goes far. A few collinear magnetic orders are tried wherever a moment survives, and the relaxation keeps the starting symmetry unless such an order lowers it. All this is at 0 K, for perfectly ordered crystals, without zero-point energy, spin–orbit coupling, a Hubbard U or long-range dispersion forces."}, "caution": "Some of these results are doubtful; see the notes after them.", "values": {"volume_Å3_per_atom": 40.07, "density_g_per_cm3": 3.51, "formation_energy_eV_per_atom": -0.624, "band_gap_eV": 1.23, "least_direct_gap_eV": 1.23, "magnetic_order": "none"}, "structure": {"cell": {"a": 3.412, "c": 23.847}, "sites": [["Mo", "2c", "1/3", "2/3", 0.25], ["Se", "4f", "1/3", "2/3", 0.68]], "relaxed_in": "BLYP", "starting_structure": "a calculated one from the Materials Project", "before_relaxation": {"space_group": "P6_3/mmc", "cell": {"a": 3.322, "c": 13.543}, "sites": [["Mo", "2c", "1/3", "2/3", 0.25], ["Se", "4f", "1/3", "2/3", 0.6278]]}}, "notes_on_the_results": {"notes": ["Relaxed MoSe₂: space group P6_3/mmc, 6 atoms in the primitive cell, 40.07 Å³ per atom, 3.51 g/cm³", "Neighbours: Mo has 6 Se at 2.58 Å [MoSe₆ trigonal prism]. Se has 3 Mo at 2.58 Å. The shortest Mo–Mo distance is 3.41 Å.", "The strongest bonds, judged by their lengths, form layers.", "DFT ends in this structure from a learned potential's guess, which lay near the starting structure.", "Formation energy: −0.624 eV per atom, from bcc Mo (space group Im-3m) and trigonal Se (space group P3_121).", "Magnetism: no moments survive from a start with parallel spins.", "Band gap (BLYP): 1.23 eV, direct, at K."], "on_the_method": {"caveats": ["Its layers, chains or molecules are all but unbound in this functional, so its volume probably depends on where the relaxation stopped."]}}, "run_times": {"this_calculation": ["BLYP single point (6 atoms, 98 k-points, spin-polarised): 5 s on 4 vCPUs (Intel Xeon).", "BLYP relaxation, unconverged (6 atoms, 98 k-points, 30 steps): 79 s on 4 vCPUs (AMD EPYC).", "BLYP relaxation, 2 runs (6 atoms): 7 s (98 k-points, 2 steps) and 2.5 min (242 k-points, 21 steps) on 4 vCPUs.", "BLYP single point with band energies, 2 runs (6 atoms, 49 k-points, cell with vacuum): 3 s (bands at 7 k-points) and 12 s (bands at 39 k-points) on 4 vCPUs (Intel Xeon).", "Together these used 17 vCPU-minutes."]}}